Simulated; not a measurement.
{"formula": "Pr2(HPO3)3·H2O", "space_group": "P2_1/c", "property": "orbital make-up of the electronic states", "method": {"name": "r²SCAN, with Löwdin's projections of the states", "program": "our DFT code", "known_error": "In our tests on 61 crystals, our DFT code and VASP agreed within 0.05 eV on a centre and 1 point on a share nine times in ten, but another choice of orbitals often changes a share by 10 to 60% of itself, and typically moves a centre by 0.1 eV, or by 0.3 for an early metal's d and 0.7 for a metal's p."}, "notes": ["Our DFT code projects the states on free atoms' orbitals, made orthogonal by Löwdin's method, and our own script averages over energy, so counts and shares are approximate.", "A shell's centre is the mean energy of the middle 80% of its filled states, over all its element's atoms, and its marks are the means around their 10% and 90% points. Its count includes its share of the bonds, so a formally empty shell has one too.", "What a shell has below the lowest energy that is counted, as in the 2s bands of N, O and F, is left out, so its count can be short.", "Energies are from the valence-band top, and states are counted down to −12 eV. A shell may have gaps between its marks, so its centre is a mean and needn't be a level. Weight in a distant band can pull a mark far out, and the centre too.", "The shares of the highest filled and the lowest empty state are means over any states that are degenerate with them. Those within 0.3 eV can differ, since a flatter band nearby can outweigh that state.", "The rest of the states lies in shells that aren't named, such as most elements' outer s, or in no orbital, as between the atoms. Most metals' empty p shells aren't projected on, so their neighbours' counts and shares take in part of that weight.", "The d shell of Pr is wide enough to take in part of the neighbours' states, so its weight in the filled states can be too high.", "The remaining notes are on the crystal's structure and ground state.", "Pr is calculated as trivalent, with its 4f electrons held in the core, so their moment and levels are left out. Its PAW file is pslibrary's, regenerated with an added f projector that was set by agreement with VASP.", "Pr's filled 4f level can really lie above the anions' bands, and narrow the gap greatly.", "The gap in r²SCAN is usually too narrow, unless a real 4f level lies inside it."], "structure": {"cell": {"a": 9.631, "b": 8.044, "c": 13.61, "beta": 113.48}, "sites": [["Pr", "4e", 0.0903, 0.2132, 0.4621], ["Pr", "4e", 0.317, 0.0791, 0.2676], ["H", "4e", 0.1439, 0.7452, 0.3335], ["H", "4e", 0.2788, 0.0714, 0.83], ["H", "4e", 0.3057, 0.7297, 0.5213], ["H", "4e", 0.3607, 0.0308, 0.7516], ["H", "4e", 0.5026, 0.6075, 0.4795], ["P", "4e", 0.0446, 0.6157, 0.3286], ["P", "4e", 0.2679, 0.6951, 0.1], ["P", "4e", 0.4447, 0.2488, 0.0542], ["O", "4e", 0.057, 0.1681, 0.1144], ["O", "4e", 0.061, 0.0883, 0.2897], ["O", "4e", 0.14, 0.0363, 0.8795], ["O", "4e", 0.1444, 0.564, 0.0445], ["O", "4e", 0.1925, 0.6719, 0.6434], ["O", "4e", 0.3361, 0.1893, 0.1053], ["O", "4e", 0.3451, 0.1167, 0.7974], ["O", "4e", 0.3431, 0.1557, 0.453], ["O", "4e", 0.4114, 0.6181, 0.181], ["O", "4e", 0.4179, 0.6599, 0.8707]], "relaxed_in": "r²SCAN", "starting_structure": "a measured one from the Crystallography Open Database"}, "values": {"filled_shells": {"Pr 5d": {"electrons_per_atom": 1.1, "centre_eV": -2.99, "lower_mark_eV": -5.7, "upper_mark_eV": -0.9}, "H 1s": {"electrons_per_atom": 0.8, "centre_eV": -4.22, "lower_mark_eV": -7.8, "upper_mark_eV": -0.6}, "P 3p": {"electrons_per_atom": 1.4, "centre_eV": -4.82, "lower_mark_eV": -7.0, "upper_mark_eV": -3.0}, "O 2p": {"electrons_per_atom": 5.0, "centre_eV": -2.3, "lower_mark_eV": -5.6, "upper_mark_eV": -0.5}}, "shares_within_0.3_eV_of_the_valence_band_top_percent": {"O 2p": 90, "H 1s": 5, "Pr 5d": 1, "P 3p": 1, "the rest": 3}, "shares_within_0.3_eV_of_the_conduction_band_bottom_percent": {"Pr 5d": 81, "O 2p": 6, "P 3p": 5, "H 1s": 1, "the rest": 8}, "shares_of_the_highest_filled_state_percent": {"O 2p": 95, "Pr 5d": 1, "H 1s": 1, "P 3p": 1, "the rest": 2}, "shares_of_the_lowest_empty_state_percent": {"Pr 5d": 77, "P 3p": 7, "O 2p": 5, "H 1s": 1, "the rest": 9}}, "ground_state": {"method": "r²SCAN", "program": "our DFT code", "energy_above_hull_meV_per_atom": 29, "magnetic_order_without_4f_moments": "none"}, "run_times": {"this_property": ["Our DFT code, r²SCAN single point with density of states (80 atoms, 3×3×3 k-mesh, 210-point k-mesh for the density of states): 7.0 min on 16 vCPUs (Intel Xeon)."]}}